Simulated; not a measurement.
{"formula": "AlP", "space_group": "F-43m", "property": "sound speeds, the Debye temperature, and rough estimates of the thermal conductivity", "method": {"name": "Christoffel's equation for sound, starting from the crystal as relaxed in PBE+D3", "program": "dft", "run_in": "PBE+D3", "by_quantity": ["Debye temperature, longitudinal speed of sound, transverse speed of sound: PBE+D3, from the elastic constants"], "in_general": "The elastic constants, from strained cells in the ground state's own method, give the speeds and the Debye temperature. Cahill's model gives the conductivity of a glass, and Slack's formula a rough one for the crystal, with no scattering calculated and the anharmonicity guessed from Poisson's ratio. In our test on 51 measured crystals, with r²SCAN's elastic constants, Slack's was typically off by a factor of 2.6, either way. The ground state's own program gives the stresses. Our own scripts fit the elastic constants to them, and apply the published formulas."}, "structure": {"cell": {"a": 5.453}, "sites": [["Al", "4a", 0, 0, 0], ["P", "4c", 0.25, 0.25, 0.25]], "relaxed_in": "PBE+D3", "starting_structure": "a measured one from the Crystallography Open Database"}, "values": {"longitudinal_sound_speed_of_a_polycrystal_in_km/s": 7.98, "shear_sound_speed_of_a_polycrystal_in_km/s": 4.45, "Debye_mean_of_the_sound_speeds_in_km/s": 4.92, "highest_sound_speed_in_any_direction_in_km/s": 8.48, "lowest_sound_speed_in_any_direction_in_km/s": 3.63, "acoustic_impedance_of_a_polycrystal_in_MRayl": 18.9, "Debye_temperature_from_the_elastic_constants_in_K": 537, "least_lattice_thermal_conductivity_at_300_K_by_Cahill's_model_in_W/(m_K)": 1.03, "lattice_thermal_conductivity_at_300_K_by_Slack's_formula_in_W/(m_K)": 30.8}, "notes_on_the_results": {"notes": ["Sound, from the elastic constants by the DFT code's PBE+D3: in a polycrystal 7.98 km/s lengthwise and 4.45 in shear, from a bulk modulus of 88.5 GPa, a shear modulus of 47.1 GPa and a density of 2.37 g/cm³. Its acoustic impedance is 18.9 MRayl.", "The three waves' speeds in km/s are 7.41, 5.10 and 5.10 along a. Over all directions they range from 3.63 to 8.48.", "Debye temperature: 537 K, from a mean speed of 4.92 km/s, which is over the single crystal's directions and weights the slowest waves most.", "Cahill's model gives 1.03 W/(m K) at 300 K for the conductivity that its lattice would have as a glass, which is roughly the least that it could have.", "Slack's formula gives 31 W/(m K) at 300 K, for 2 atoms in the primitive cell and a Grüneisen parameter of 1.62, which is only guessed from Poisson's ratio, 0.27. No scattering of phonons was calculated."]}, "run_times": {"this_calculation": ["PBE+D3 relaxation in a fixed cell for the elastic constants, 2 runs (2 atoms, 432 k-points, 3 steps): 2 s each on 4 vCPUs (Intel Xeon)."]}}